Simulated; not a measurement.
{"formula": "SrCuBi", "space_group": "P6_3/mmc", "property": "phonon-limited electrical resistivity", "method": {"name": "An attempt at harmonic phonons and their coupling to the electrons by linear response in PBEsol, with spin–orbit coupling, and then at the Boltzmann equation, whose result our own script scales to the converged plasma energy", "program": "dft"}, "notes": ["The second relaxation and the linear response have no dispersion forces.", "The second relaxation has no spin–orbit coupling.", "It's in PBEsol since we don't run r²SCAN's linear response with spin–orbit coupling."], "caution": "Some of these results are doubtful; see the notes after them.", "values": {"resistivity_300K_microohm_cm": null}, "structure": {"cell": {"a": 4.61, "c": 8.85}, "sites": [["Sr", "2a", 0, 0, 0], ["Cu", "2c", "1/3", "2/3", 0.25], ["Bi", "2d", "1/3", "2/3", 0.75]], "relaxed_in": "r²SCAN+rVV10", "starting_structure": "a calculated one from the Materials Project"}, "ground_state": {"method": "r²SCAN+rVV10", "program": "dft", "energy_above_hull_meV_per_atom": 40, "magnetic_order": "none"}, "notes_on_the_results": {"notes": ["No value is given. It is a semimetal or a poor metal, with a plasma energy of 1.0 eV in PBEsol, whose few carriers depend too much on the functional and the mesh.", "The run for the linear response has 4.8 times as many states at the Fermi level as the ground state's, so its coupling could be that of another state. Relaxed again, its volume is 1.6% smaller. The run's numbers follow all the same. They may be far off.", "The DFT code relaxed the crystal again in PBEsol, where its volume is 1.6% smaller. Linear response gave its harmonic phonons and their coupling to the electrons, with spin–orbit coupling, on a mesh that stands for a supercell 14 Å wide. The electrons' smearing of 0.4 eV, with which the phonons were calculated, can hide a weak charge-density wave. For the sums over the Fermi surface, the phonons and their coupling were interpolated onto a much denser mesh.", "By the Boltzmann equation, phonons give a perfect crystal 96.2 μΩ cm at 300 K, as the inverse of its mean conductivity. It is 70.4 in the plane of a and b, and 362 along c.", "Carriers, in PBEsol: a plasma energy of 1.00 eV, 0.10 states per eV per atom at the Fermi level, and a root mean square speed of 0.33 × 10⁶ m/s. The plasma energy is a root mean square over directions. It is 1.17 in the plane of a and b, and 0.478 along c.", "Scattering: λ = 0.08, and λ_tr = 0.09 with each collision counted by how much it turns the current. Half of λ_tr comes from phonons under 8.3 meV. The lifetime, by Drude's formula, is 51.2 fs.", "In μΩ cm, the resistivity is 1207 λ_tr over the square of the plasma energy in eV, times 0.99 for how fully 300 K excites the phonons, and times 0.89 for the rest: the current favours the states that scatter least, and the bands change within kT of the Fermi level. With only the temperature and the phonons' excitation changed, as in Ziman's formula, it rises by 0.343% per K at 300 K, and falls to 20.5 μΩ cm at 77 K, where that formula errs high. Half of the resistivity at 77 K comes from phonons under 8.1 meV.", "The mean free path, weighted by the current, is 39.8 nm. A square wire 8 nm wide along a, the best of three directions at right angles, would have 243 μΩ cm, if its walls scatter every electron diffusely. Wires in other directions may differ: in our two tests on cubic metals, they gave up to 7% more in NiAl, and about twice as much in ReO₃.", "By Drude's formula, the resistivity is scaled from the plasma energy on the Fermi surface's mesh to the converged one. The mean free path isn't scaled, and its change with the mesh isn't given. With an eighth of the points on the mesh for the Fermi surface, the resistivity comes out within 1%, and the wire's differs by 1%. The density of states on the mesh for the Fermi surface is 13% below the converged one, so λ is probably about as much too low. The figure that is given for the states at the Fermi level is the converged one, and not the mesh's. The phonons' own mesh wasn't refined. At q = (0.5, 0, 0) and q = (0.5, 0, 0.5) in the reciprocal axes of the cell that is given, where a distortion would double the primitive cell, the phonons are merely interpolated, so an instability there could be missed.", "The remaining notes are on the crystal's structure and ground state.", "The ground state's bands, in r²SCAN+rVV10, touch or overlap only slightly, and that functional can close a real gap.", "Spin–orbit coupling takes the ground state's density of states at the Fermi level from 0.01 to 0.10 per eV per atom."], "on_the_method": {"known_error": "In our tests on 16 heavy metals it gave 0.6 to 1.3 times the measured resistivities, and typically 0.85 times. Those runs had passed the checks that this one failed."}}, "run_times": {"this_property": ["PBEsol single point, 2 runs (6 atoms): 6 s (75 k-points) and 9 s (726 k-points) on 4 vCPUs (AMD EPYC).", "PBEsol relaxation (6 atoms, 320 k-points, 5 steps): 9 s on 4 vCPUs (AMD EPYC).", "PBEsol+SOC DFPT electron–phonon coupling with its ground state, Boltzmann resistivity and Eliashberg equations (6 atoms, 144 k-points, 18-point q-mesh, 3,888-point fine k- and q-mesh): 14 min on 60 vCPUs (AMD EPYC).", "Together these used 14 vCPU-hours."]}}